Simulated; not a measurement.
{"formula": "TaW", "space_group": "Cm", "property": "phonon-limited electrical resistivity", "method": {"name": "Harmonic phonons and their coupling to the electrons by linear response in r²SCAN, without spin–orbit coupling, and then the Boltzmann equation, whose result our own script scales to the converged plasma energy", "program": "dft", "known_error": "In our tests it gave 0.35 to 1.6 times the measured resistivities of 37 compounds, and typically 0.85 times."}, "notes": ["Its metals are perfectly ordered here, and a real alloy of them may not be. The resistivity is the ordered model's. Scattering by disorder is left out, and can far outweigh the phonons', so the disordered alloy's may be many times higher.", "The mesh of phonons stands for a supercell 12 Å wide. The electrons' smearing of 0.4 eV, with which the phonons were calculated, can hide a weak charge-density wave. For the sums over the Fermi surface, the phonons and their coupling were interpolated onto a much denser mesh.", "The resistivity that is given without an axis is the inverse of the conductivity's mean over directions, the mean free path is a mean too, and the plasma energy a root mean square.", "Spin–orbit coupling is left out, which may matter with Ta and W.", "In our tests on 20 superconductors, λ in r²SCAN was typically 1.5 times the value inferred from experiment."], "structure": {"cell": {"a": 10.266, "b": 3.217, "c": 6.451, "beta": 108.47}, "sites": [["Ta", "2a", 0, 0, 0], ["Ta", "2a", 0.0006, 0, 0.4938], ["Ta", "2a", 0.3249, 0, 0.659], ["W", "2a", 0.3265, 0, 0.1595], ["W", "2a", 0.6661, 0, 0.8334], ["W", "2a", 0.6676, 0, 0.3266]], "relaxed_in": "r²SCAN", "starting_structure": "a calculated one from the Alexandria database"}, "values": {"resistivity_300K_microohm_cm": 8.9, "principal_resistivity_300K_microohm_cm": [7.6, 7.9, 13], "directions_of_principal_resistivity": ["at 1° to c", "along b", "at 17° to a"], "resistivity_rise_300K_percent_per_K": 0.36, "resistivity_77K_microohm_cm": 1.4, "resistivity_of_8nm_wire_along_best_of_three_axes_300K_microohm_cm": 17, "current_weighted_mean_free_path_300K_nm": 10, "drude_lifetime_300K_fs": 13, "electronic_thermal_conductivity_by_wiedemann_franz_300K_W_per_m_K": 82, "plasma_energy_eV": 6.6, "principal_plasma_energy_eV": [5.5, 7.0, 7.1], "directions_of_principal_plasma_energy": ["at 16° to a", "along b", "at 2° to c"], "root_mean_square_fermi_speed_1e6_m_per_s": 0.65, "states_of_both_spins_at_fermi_level_per_eV_per_atom": 0.66, "electron_phonon_coupling_lambda": 0.35, "transport_electron_phonon_coupling": 0.33, "phonon_energy_below_which_half_of_the_transport_coupling_lies_meV": 18, "phonon_energy_below_which_half_of_the_resistivity_at_77K_lies_meV": 17}, "ground_state": {"method": "r²SCAN", "program": "dft", "energy_above_hull_meV_per_atom": 13, "magnetic_order": "none"}, "notes_on_the_results": {"notes": ["In μΩ cm, the resistivity is 1207 times the transport coupling, λ_tr, over the square of the plasma energy in eV, times 0.96 for how fully 300 K excites the phonons, and times 1.01 for the rest: the current favours the states that scatter least, and the bands change within kT of the Fermi level. The rise with temperature and the value at 77 K are by Ziman's formula, which at 77 K lay 10 to 80% above the full Boltzmann equation in our tests.", "The wire is a square one along b, the best of three directions at right angles, whose walls scatter every electron diffusely. Wires in other directions may differ: in our two tests on cubic metals, they gave up to 7% more in NiAl, and about twice as much in ReO₃.", "The mean free path isn't scaled to the converged plasma energy, and its convergence with the mesh for the Fermi surface wasn't checked. With an eighth of the points on the mesh for the Fermi surface, the resistivity comes out within 1%, and the wire's differs by under 1%. The density of states on the mesh for the Fermi surface is 3% below the converged one, so λ is probably about as much too low. The figure that is given for the states at the Fermi level is the converged one, and not the mesh's. The phonons' own mesh wasn't refined. At q = (0, 0, 0.5), q = (0.5, 0.5, 0) and q = (1, 0, −0.5) in the reciprocal axes of the cell that is given, where a distortion would double the primitive cell, the phonons are merely interpolated, so an instability there could be missed.", "The remaining notes are on the crystal's structure and ground state.", "The crystal lies 13 meV per atom above another structure of this formula, one from OQMD in space group Imma."]}, "run_times": {"this_property": ["r²SCAN single point, 2 runs (6 atoms): 11 s (108 k-points) and 62 s (972 k-points) on 4 vCPUs (Intel Xeon).", "r²SCAN relaxation, 2 runs (6 atoms, 5 steps): 20 s (432 k-points) and 21 s (972 k-points) on 16 vCPUs (Intel Xeon).", "r²SCAN DFPT electron–phonon coupling with its ground state, Boltzmann resistivity and Eliashberg equations (6 atoms, 432 k-points, 16-point q-mesh, 8,192-point fine k- and q-mesh): 39 min on 60 vCPUs (Intel Xeon).", "Together these used 39 vCPU-hours."]}}